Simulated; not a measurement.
{"formula": "La2Rh3Sn", "space_group": "R-3m", "property": "Mössbauer parameters", "of": {"nucleus": "119Sn"}, "method": {"name": "r²SCAN", "program": "dft", "known_error": "In our tests its isomer shifts missed 27 measured ones by 0.12 mm/s on average, and its splittings were typically a quarter off, and too large for tin(II)."}, "notes": ["The parameters are for atoms at rest. Velocities are for the γ ray of 23.87 keV. The splitting has the sign of eQVzz, for the excited level's tabulated quadrupole moment Q of −132 mb (Stone, IAEA, INDC(NDS)-0833, 2021).", "The isomer shift is against CaSnO₃ or SnO₂, from the density at the nucleus by a straight line that is fitted to the measured shifts of 27 sites. How well it ranks similar crystals hasn't been tested.", "Spin–orbit coupling is left out, which can move the gradients at and beside Sn. In our tests it moved some heavy elements' by next to nothing, and Bi's in Bi₂Se₃ by over half."], "values": {"sites": {"Sn": {"isomer_shift_mm_per_s": 1.46, "quadrupole_splitting_mm_per_s": 0.53, "Vzz_1e21_V_per_m2": -6.43, "asymmetry": 0, "Vzz_axis": "along c"}}}, "structure": {"cell": {"a": 5.86, "c": 12.397}, "sites": [["La", "6c", 0, 0, 0.3674], ["Rh", "9d", 0.5, 0, 0.5], ["Sn", "3a", 0, 0, 0]], "relaxed_in": "r²SCAN", "starting_structure": "a calculated one from the Alexandria database"}, "ground_state": {"method": "r²SCAN", "program": "dft", "energy_above_hull_meV_per_atom": 18, "magnetic_order": "none"}, "notes_on_the_results": {"notes": ["By Löwdin's projections, Sn's valence shell holds 1.23 s and 2.90 p electrons, of which the p orbital along the axis of Vzz holds 1.01 electrons, and the two across it 0.94 each on average. These counts move charge from anions to cations, so they compare only between sites with like neighbours, and to about 0.03 electron. In our tests an imbalance of under 0.2 electron followed the gradient poorly. In a few test crystals an s electron was worth about +3.6 mm/s of shift, and a p electron −0.4."]}, "run_times": {"this_property": ["r²SCAN single point with electric field gradients (6 atoms, 15×15×15 k-mesh): 13 s on 16 vCPUs (AMD EPYC).", "r²SCAN single point with electric field gradients (6 atoms, 12×12×12 k-mesh): 24 s on 4 vCPUs (AMD EPYC).", "r²SCAN single point (6 atoms, 9×9×9 k-mesh): 19 s on 4 vCPUs (AMD EPYC).", "Together these used 6.3 vCPU-minutes."]}}